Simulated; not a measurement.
{"formula": "Sc8Te3", "space_group": "C2/m", "property": "lattice thermal conductivity", "of": {"temperature_K": 300}, "method": {"name": "harmonic phonons by finite displacements in r²SCAN", "program": "The DFT code for the forces and phonopy 4.13 for the interpolation, with our own scripts for the force constants and sums"}, "notes": ["The electrons are smeared by 0.15 eV, which weakens any anomaly that comes from the Fermi surface.", "The k-points can move a metal's low modes far: in our tests a denser mesh raised one by half in one metal, and made a large imaginary one real in another.", "The spectrum is that of this magnetic state, and weak moments that the real metal lacks could hide an instability.", "r²SCAN can invent an imaginary mode in a magnetic metal: in our test it gave a stable ferromagnet (hcp Co) a large one, in two programs.", "The values leave out spin–orbit coupling."], "caution": "Some of these results are doubtful; see the notes after them.", "structure": {"cell": {"a": 29.044, "b": 3.86, "c": 22.417, "beta": 122.62}, "sites": [["Sc", "4i", 0.0073, 0, 0.4124], ["Sc", "4i", 0.0116, 0, 0.932], ["Sc", "4i", 0.0619, 0, 0.7846], ["Sc", "4i", 0.1509, 0, 0.69], ["Sc", "4i", 0.1676, 0, 0.348], ["Sc", "4i", 0.2017, 0, 0.9709], ["Sc", "4i", 0.2392, 0, 0.5424], ["Sc", "4i", 0.2773, 0, 0.8972], ["Sc", "4i", 0.288, 0, 0.3668], ["Sc", "4i", 0.3023, 0, 0.7453], ["Sc", "4i", 0.3282, 0, 0.1545], ["Sc", "4i", 0.3664, 0, 0.5627], ["Sc", "4i", 0.4077, 0, 0.0888], ["Sc", "4i", 0.426, 0, 0.9312], ["Sc", "4i", 0.4373, 0, 0.4466], ["Sc", "4i", 0.4602, 0, 0.785], ["Te", "4i", 0.0562, 0, 0.3267], ["Te", "4i", 0.1048, 0, 0.1868], ["Te", "4i", 0.1303, 0, 0.5377], ["Te", "4i", 0.1308, 0, 0.0301], ["Te", "4i", 0.2595, 0, 0.2207], ["Te", "4i", 0.4251, 0, 0.3069]], "relaxed_in": "r²SCAN", "starting_structure": "a calculated one from the Materials Project"}, "values": {"conductivity_W_per_m_K": null}, "ground_state": {"method": "r²SCAN", "program": "dft", "energy_above_hull_meV_per_atom": 0, "magnetic_order": "ferrimagnetic", "kind_of_order_is_decided_in_this_method": false}, "notes_on_the_results": {"notes": ["Those differ slightly, which adds to the error of any difference between the runs, and can by itself fail a check.", "No conductivity was calculated, since the Boltzmann equation needs every phonon to be real.", "Harmonic force constants are symmetric, but those from this crystal's frozen waves depart from that by up to 0.64 eV/Å², where under 0.01 is usual. So the waves' forces are unsound, perhaps because the electrons didn't keep one state as the atoms moved, and they don't show whether the crystal would distort. None of the spectrum's numbers counts as a value.", "The imaginary modes weren't calculated again with more k-points, although too few can make one where the bands are steep.", "There are imaginary modes at 3 of the 6 wavevectors that were calculated. The lowest calculated mode is 180i cm⁻¹ at Γ. It has 81% of its kinetic energy on Sc and 19% on Te. Sc moves furthest.", "The remaining notes are on the crystal's structure and ground state.", "The magnetic order is undecided, since the lowest states are too close to rank with confidence. DFT often gives a metal weak moments that the real one lacks, so this one's may not be real."], "on_the_method": {"known_error": "This calculation's forces are unsound, so the errors that the method had in our tests don't apply to it."}}, "run_times": {"this_property": ["r²SCAN single point, 89 runs (44 atoms, 56 k-points, spin-polarised): 8.6 to 57 min each on 16 vCPUs (AMD EPYC), summing to 26 h.", "r²SCAN single point, 263 runs (88 atoms, 28 k-points, spin-polarised): 14 to 75 min each on 32 vCPUs, summing to 92 h.", "r²SCAN single point (88 atoms, 28 k-points, spin-polarised): 26 min on 32 vCPUs (AMD EPYC).", "phonopy, phonon spectrum and thermal properties from given force constants (44 atoms): 4 s on 4 vCPUs (AMD EPYC).", "phonopy, phonon density of states from given force constants (44 atoms): 3 s on 4 vCPUs (AMD EPYC).", "Together these used 3383 vCPU-hours."]}}